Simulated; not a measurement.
{"formula": "C6H2PO2F5", "space_group": "P2_1", "property": "point defect", "of": {"defect": "S on F's site", "site": ["F", "2a", 0.2199, 0.7426, 0.643]}, "method": {"name": "HSE06 supercell at one k-point, with the atoms held where r²SCAN+rVV10 left them after a search in PBEsol, and corrected for its size", "program": "VASP 6.6.1, with our DFT code for the band gap and the permittivities, and pydefect 0.10.1 for the correction"}, "notes": ["Charges from +1 to −1 were calculated, in a supercell of 128 atoms whose images lie 11.9 Å apart. There, at one mean-value k-point, away from Γ, VASP relaxed eleven defect structures with PBEsol, and then, with r²SCAN+rVV10, the best at each charge that the defect held. A relaxation stops, often at its first step in the second functional, once it is predicted to gain under 4 meV more in the first or 8 meV in the second, and that gain is counted. One that runs out of steps may have up to 50 meV left. The size correction (after Kumagai and Oba) uses a static permittivity of 2.8 to 3.5 by axis. Of three sites it is on the one that is lowest at a charge of −1, by 0.26 and 0.31 eV in PBEsol. Its other charges were started only there, and on another site its levels may differ. Of the five sites that F has, only three were calculated.", "Only the nearest neighbours are listed, so longer bonds may be left out.", "The remaining notes are on the crystal's structure and ground state.", "In a crystal of molecules, the gap in r²SCAN+rVV10 was typically 35 to 45% narrower than by G₀W₀ in our tests."], "caution": "Some of these results are doubtful; see the notes after them.", "values": {"host_band_gap_eV": 5.04, "stable_charges": [1, 0, -1], "transition_levels": [{"charges": "+1/0", "above_valence_band_eV": 0.55, "below_conduction_band_eV": 4.49}, {"charges": "0/-1", "above_valence_band_eV": 2.88, "below_conduction_band_eV": 2.16}]}, "structure": {"cell": {"a": 5.934, "b": 5.814, "c": 10.704, "beta": 93.9}, "sites": [["C", "2a", 0.0971, 0, 0.3838], ["C", "2a", 0.1105, 0.1921, 0.7899], ["C", "2a", 0.1014, 0.6468, 0.2688], ["C", "2a", 0.116, 0.5479, 0.671], ["C", "2a", 0.216, 0.3946, 0.7565], ["C", "2a", 0.2062, 0.7979, 0.3543], ["H", "2a", 0.1, 0.2289, 0.0557], ["H", "2a", 0.472, 0.0007, 0.8872], ["P", "2a", 0.2457, 0.0184, 0.9137], ["O", "2a", 0.1363, 0.7888, 0.9229], ["O", "2a", 0.2561, 0.1721, 0.0327], ["F", "2a", 0.1966, 0.1471, 0.4644], ["F", "2a", 0.2199, 0.7426, 0.643], ["F", "2a", 0.214, 0.455, 0.244], ["F", "2a", 0.42, 0.4458, 0.8088], ["F", "2a", 0.4102, 0.7513, 0.4072]], "relaxed_in": "r²SCAN+rVV10", "starting_structure": "a calculated one from the Materials Cloud three-dimensional crystals database, as copied in the data set Massive Atomic Diversity"}, "ground_state": {"method": "r²SCAN+rVV10", "program": "our DFT code", "energy_above_hull_meV_per_atom": 462, "magnetic_order": "none"}, "notes_on_the_results": {"notes": ["VASP then ran HSE06 on three of the defect's structures and on the perfect cell, with the atoms held. Those are the states that were stable in r²SCAN or might become so, and the hybrid hasn't tested any other charge. The valence-band top is the perfect cell's highest level, moved by r²SCAN's step from its k-point to the true top, and the gap of 5.0 eV is HSE06's by our DFT code.", "As the Fermi level rises through the gap, the defect's charge goes from +1 to 0, then −1. (+1/0) lies 0.55 eV above the valence-band top and 4.49 eV below the conduction-band bottom. (0/−1) lies 2.88 eV above the valence-band top and 2.16 eV below the conduction-band bottom.", "Counting from the valence-band top, the study from r²SCAN+rVV10's energies, in the same gap, has (+1/0) at 0.57 eV; (0/−1) at 2.83 eV.", "At a charge of −1, it has 1 C at 1.70 Å, where F had 1 C at 1.33 Å, and lies 0.4 Å off the site. At a charge of 0, with one unpaired electron and 47% of the atoms' spin on one S, it has 1 C at 1.68 Å, where F had 1 C at 1.33 Å, and lies 0.4 Å off the site. At a charge of +1, it has 2 C at 1.72 to 2.02 Å, where F had 1 C at 1.33 Å, and lies 0.7 Å off the site.", "In the study in r²SCAN, the last hole at a charge of +1 is bound hardly more deeply, if at all, than one that traps itself in the perfect crystal, which gains 0.43 eV with its self-interaction avoided. So it may belong or pass to the host, and that charge may not be stable. HSE06 often makes so wide a gap too narrow, by a few tenths of an eV or, in the widest, by over 2 eV, so levels may lie further from one edge or both than is given, and one just inside the true gap may be missed."], "on_the_method": {"known_error": "Only two deep acceptors' levels were checked, which were 0.06 and 0.13 eV deeper than measured."}}, "run_times": {"this_property": ["Our DFT code, r²SCAN single point (32 atoms, 36 k-points): 25 s on 4 vCPUs (AMD EPYC).", "Our DFT code, r²SCAN single point (32 atoms, 120 k-points): 19 s on 16 vCPUs (AMD EPYC).", "Our DFT code, r²SCAN single point with band energies, 3 runs (32 atoms): from 14 s (36 k-points, bands at 28 k-points) to 31 s (36 k-points, bands at 85 k-points) on 16 vCPUs, summing to 60 s.", "Our DFT code, HSE06 single point with band energies (32 atoms, 18 k-points, bands at 3 k-points): 2.2 min on 16 vCPUs (Intel Xeon).", "Our DFT code, r²SCAN DFPT Γ-point phonons, permittivity and Born charges with their ground state (32 atoms, 36 k-points, further k-points of its own for the field's response): 2.4 min on 16 vCPUs (Intel Xeon).", "pydefect, finite-size charge corrections, 12 runs: 2 to 3 s each on 4 vCPUs, summing to 27 s.", "Its runs, timed or not, include those on the perfect crystal, and the semilocal search for the defect's structures."]}}